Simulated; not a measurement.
{"formula": "Ti4CoNi", "space_group": "P4/mmm", "property": "relaxed structure and formation energy", "method": {"name": "r²SCAN", "program": "dft", "known_error": "On magnetic metals in our tests, it missed measured formation enthalpies by 0.08 eV per atom and volumes by 2% on average. Its competing phases and elements may have used any of our builds. Put on one zero, their energies agreed within 0.13 meV per atom in nine of ten, but about one magnetic run in fifty ended in another state."}, "notes": ["A learned potential took the relaxation's first steps, and DFT finished it. No distortion of lower symmetry was looked for, except any that an order of spins or orbitals brings, so the crystal may be unstable against one.", "The hull is built from a list of measured and predicted phases of these elements, in the same method. Most of those were relaxed by a learned potential and then loosely by DFT, which in a few left the potential's cell as it was.", "In our tests the cohesive energies of 22 transition metals missed by 0.4 eV per atom on average, and a compound carries its elements' errors in proportion.", "The states at the Fermi level are averaged over about 0.1 eV.", "A label such as Ti1 counts that element's sites, in the structure's order.", "The formation energy is relative to ω-Ti (lower in r²SCAN than its usual form), ferromagnetic fcc Co (lower in r²SCAN than its usual form) and ferromagnetic fcc Ni.", "r²SCAN puts the magnetic metals Cr, Fe and Co too low in energy beside many of their compounds, so one that has been made can seem unstable, most of all where that element is among its competing phases. In our tests, the formation energies of CoSb, Co₂P, Zr₂Co, HfCo₂, FeGe, FeSi and Cr₃Si lay about 0.1 to 0.2 eV per atom above measured ones, but those of Pt's alloys with Cr or Fe (CrPt₃, FePt, FePt₃ and Fe₃Pt) lay about as far below.", "r²SCAN can give a metal moments that are too large, or that the real one lacks, and can choose the wrong order."], "caution": "Some of these results are doubtful; see the notes after them.", "values": {"formation_energy_eV_per_atom": -0.267, "energy_above_hull_meV_per_atom": 9, "cohesive_energy_eV_per_atom": 4.95, "band_gap_eV": 0.0, "states_at_fermi_level_per_eV_per_atom": 0.73, "unenhanced_sommerfeld_coefficient_mJ_per_K2_per_mol_of_atoms": 1.71, "density_g_per_cm3": 5.93, "volume_Å3_per_atom": 14.41, "magnetic_order": "ferromagnetic", "kind_of_order_is_decided_in_this_method": false, "net_moment_μB_per_formula_unit": 0.7, "dimensions_of_bonding": 3, "is_polar": false, "nearest_neighbours_Å": {"Ti–Co": 2.59, "Ti–Ni": 2.61}, "neighbours": {"Ti1": "4 Ni at 2.61 Å and 9 Ti (4 at 2.78, 4 at 2.99 and 1 at 3.04 Å)", "Ti2": "4 Co at 2.59 Å and 9 Ti (4 at 2.78 and 5 at 2.99 Å)", "Co": "8 Ti at 2.59 Å and 4 Co at 2.99 Å", "Ni": "8 Ti at 2.61 Å and 4 Ni at 2.99 Å"}, "lowest_mixture_of_other_formulas": [{"formula": "Ti2Ni", "space_group": "Fd-3m", "share_of_atoms": 0.5, "formation_energy_eV_per_atom": -0.28, "structure_is_from": "the Materials Project"}, {"formula": "TiCo", "space_group": "Pm-3m", "share_of_atoms": 0.333, "formation_energy_eV_per_atom": -0.408, "structure_is_from": "the Materials Project"}, {"formula": "Ti", "share_of_atoms": 0.167}], "energy_above_that_mixture_meV_per_atom": 9}, "structure": {"cell": {"a": 2.994, "c": 9.647}, "sites": [["Ti", "2g", 0, 0, 0.3425], ["Ti", "2h", 0.5, 0.5, 0.155], ["Co", "1a", 0, 0, 0], ["Ni", "1d", 0.5, 0.5, 0.5]], "relaxed_in": "r²SCAN", "before_relaxation": {"source": "a calculated one from the Open Quantum Materials Database", "space_group": "P4/mmm", "cell": {"a": 2.995, "c": 9.591}, "sites": [["Ti", "2g", 0, 0, 0.3411], ["Ti", "2h", 0.5, 0.5, 0.1556], ["Co", "1a", 0, 0, 0], ["Ni", "1d", 0.5, 0.5, 0.5]]}}, "notes_on_the_results": {"notes": ["Another structure of this formula, one from the Materials Project in space group F-43m, lies 12 meV per atom above the crystal.", "The relaxed crystal is itself among the listed phases, one from OQMD.", "The magnetic order is undecided, since the lowest states are too close to rank with confidence."]}, "run_times": {"relaxation_and_ground_state": ["The learned potential PET-OMat, first guess at the structure, which DFT may not use (6 atoms): 10 s on 4 vCPUs (AMD EPYC).", "r²SCAN single point, 11 runs: from 5 s (6 atoms, 486 k-points, light settings) to 24 s (6 atoms, 1,152 k-points, spin-polarised) on 4 vCPUs (AMD EPYC), summing to 2.5 min.", "r²SCAN single point, 6 runs (spin-polarised): from 13 s (12 atoms, 256 k-points, light settings) to 29 s (24 atoms, 128 k-points, light settings) on 16 vCPUs, summing to 2.1 min.", "r²SCAN relaxation, 3 runs (spin-polarised): from 11 s (6 atoms, 486 k-points, 6 steps) to 29 s (12 atoms, 576 k-points, 4 steps) on 16 vCPUs (AMD EPYC), summing to 52 s.", "r²SCAN single point with band energies (6 atoms, 1,152 k-points, bands at 247 k-points, spin-polarised): 14 s on 16 vCPUs (Intel Xeon).", "Together these used 63 vCPU-minutes."]}}